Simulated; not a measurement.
{"formula": "Na3OsH7", "space_group": "P4_2/mnm", "property": "dielectric response", "method": {"name": "r²SCAN perturbation theory, at 0 K", "program": "dft", "known_error": "In our tests against measurements, in r²SCAN, electronic permittivities under 5, in transition metals' compounds, were typically 10% off (4 crystals), and static ones under 20 were 4% off (85, mostly measured at room temperature)."}, "notes": ["The indices and the reflectance, at normal incidence, hold well below the gap and above the vibrations, and the polarisability is by Clausius and Mossotti's relation. A single permittivity is a mean over directions, and the single index and the reflectance follow from the mean electronic permittivity. The principal indices are listed lowest first, and the birefringence is their spread.", "Tensors have x along a and y in the plane of a and b, and a Born tensor is that of the atom at its site's listed position, with a row for each direction of the field. An element's sites are numbered in the structure's order.", "The listed frequencies are harmonic, at Γ and transverse, with each degenerate set given once. Stability away from Γ wasn't calculated.", "The values leave out spin–orbit coupling.", "The remaining notes are on the crystal's structure and ground state.", "The gap in r²SCAN is typically 20 to 30% too narrow, by our tests.", "With spin–orbit coupling a gap in r²SCAN is usually too narrow, so it needn't be nearer the real one than the gap without."], "caution": "Some of these results are doubtful; see the notes after them.", "values": {"static_permittivity": 8.62, "electronic_permittivity": 3.15, "ionic_permittivity": 5.47, "refractive_index": 1.78, "principal_refractive_indices": [1.773, 1.773, 1.782], "birefringence": 0.009, "reflectance_below_the_gap": 0.078, "electronic_polarisability_Å3_per_formula_unit": 11.8, "static_permittivity_tensor": [[7.72, 0, 0], [0, 7.72, 0], [0, 0, 10.4]], "electronic_permittivity_tensor": [[3.14, 0, 0], [0, 3.14, 0], [0, 0, 3.18]], "born_charges_e": [{"site": "Na1", "mean": 1.04, "tensor": [[1.09, -0.06, 0], [-0.06, 1.09, 0], [0, 0, 0.92]]}, {"site": "Na2", "mean": 1.04, "tensor": [[0.83, 0, 0], [0, 1.18, 0], [0, 0, 1.12]]}, {"site": "Os", "mean": -1.74, "tensor": [[-1.68, 0.1, 0], [0.1, -1.68, 0], [0, 0, -1.85]]}, {"site": "H1", "mean": -0.12, "tensor": [[-0.29, 0.46, 0], [0.46, -0.29, 0], [0, 0, 0.22]]}, {"site": "H2", "mean": -0.33, "tensor": [[-0.63, -0.66, 0], [-0.65, -0.49, 0], [0, 0, 0.12]]}, {"site": "H3", "mean": -0.13, "tensor": [[0.15, -0.06, -0.2], [-0.06, 0.15, -0.2], [-0.23, -0.23, -0.7]]}, {"site": "H4", "mean": -0.17, "tensor": [[-0.16, -0.31, 0.31], [-0.31, -0.16, 0.31], [0.33, 0.33, -0.2]]}], "infrared_active_frequencies_cm-1": [91, 92, 113, 117, 138, 163, 177, 196, 227, 396, 482, 616, 684, 768, 789, 834, 843, 878, 1051, 1069, 1515, 1850, 1870, 1893, 2003, 2057, 2187], "permittivity_that_each_adds": [1.57, 0.26, 0.8, 0.24, 0.7, 0.09, 1.06, 0.26, 0.03, 0.04, 0.0, 0.01, 0.01, 0.05, 0.0, 0.05, 0.0, 0.03, 0.0, 0.0, 0.18, 0.0, 0.04, 0.04, 0.0, 0.01, 0.0], "other_optical_frequencies_cm-1": [22, 48, 60, 69, 79, 82, 94, 99, 107, 115, 125, 126, 131, 141, 148, 155, 155, 160, 172, 174, 188, 196, 199, 222, 257, 310, 320, 330, 381, 384, 478, 481, 615, 617, 618, 620, 621, 683, 684, 757, 767, 770, 772, 772, 789, 791, 829, 842, 844, 856, 871, 885, 1050, 1051, 1072, 1074, 1518, 1605, 1857, 1861, 1867, 1868, 1897, 1922, 2001, 2014, 2054, 2056, 2186, 2188], "highest_polar_longitudinal_frequency_cm-1": 2187}, "structure": {"cell": {"a": 9.504, "c": 5.251}, "sites": [["Na", "4f", 0.117, 0.117, 0], ["Na", "8i", 0.2003, 0.4669, 0], ["Os", "4g", 0.2014, 0.7986, 0], ["H", "4g", 0.3256, 0.6744, 0], ["H", "8i", 0.0684, 0.675, 0], ["H", "8j", 0.2586, 0.2586, 0.2029], ["H", "8j", 0.3972, 0.3972, 0.3033]], "relaxed_in": "r²SCAN", "starting_structure": "a calculated one from the Materials Project"}, "ground_state": {"method": "r²SCAN", "program": "dft", "energy_above_hull_meV_per_atom": 0, "magnetic_order": "none"}, "notes_on_the_results": {"notes": ["Of the 5.47 that the ions add to the mean permittivity, 1.57 comes from the vibration at 91 cm⁻¹ (kinetic energy 78% Na and 16% Os), 1.06 from that at 177 cm⁻¹ (87% Na and 13% Os) and 0.80 from that at 113 cm⁻¹ (62% Na and 36% Os). The polar vibrations' mean frequency, weighted by what each adds and taken over inverse squares, is 120 cm⁻¹.", "The lowest optical vibration's kinetic energy is 74% Os and 24% Na, and the highest one's 100% H.", "The lowest vibration at Γ, at 22 cm⁻¹, is too near zero to tell whether the crystal would distort.", "The structure's symmetry forbids piezoelectricity."]}, "run_times": {"this_property": ["r²SCAN DFPT Γ-point phonons, permittivity and Born charges with their ground state (44 atoms, 24 k-points, further k-points of its own for the field's response): 40 s on 16 vCPUs (AMD EPYC)."]}}